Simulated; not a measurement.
{"formula": "Na2TlLaI6", "space_group": "R3", "property": "Bader charges", "method": {"name": "r²SCAN+rVV10, with Bader's analysis of the density", "program": "our DFT code", "known_error": "In our tests on over 100 crystals, our DFT code's and VASP's mean charges of an element differed by 0.01 e in the median, and by about 0.3 e at most, in perchlorates, where our DFT code's match a calculation with all the electrons."}, "notes": ["A Bader charge is not an oxidation state: in a salt it's usually smaller, and in an alloy it also counts how the atoms share the space.", "Our own script averages the atoms' charges, and gives any maximum of the density on a bond between two like atoms of a non-metal or metalloid to those atoms.", "The values leave out spin–orbit coupling.", "The remaining notes are on the crystal's structure and ground state.", "Without spin–orbit coupling, the gap in r²SCAN+rVV10 of a halide of Tl or Pb is typically about 10% too narrow.", "With spin–orbit coupling a gap in r²SCAN+rVV10 is usually too narrow, so it needn't be nearer the real one than the gap without."], "values": {"mean_charges_e": {"Na": 0.87, "Tl": 0.62, "La": 1.9, "I": -0.71}, "mean_basin_volumes_Å3": {"Na": 10.2, "Tl": 33.7, "La": 23.4, "I": 55.3}}, "structure": {"cell": {"a": 8.076, "c": 22.158}, "sites": [["Na", "3a", 0, 0, 0], ["Na", "3a", 0, 0, 0.4888], ["Tl", "3a", 0, 0, 0.1897], ["La", "3a", 0, 0, 0.6765], ["I", "9b", 0.0069, 0.341, 0.7497], ["I", "9b", 0.0091, 0.6209, 0.2516]], "relaxed_in": "r²SCAN+rVV10", "starting_structure": "a calculated one from the Alexandria database"}, "ground_state": {"method": "r²SCAN+rVV10", "program": "our DFT code", "energy_above_hull_meV_per_atom": 58, "magnetic_order": "none"}, "run_times": {"this_property": ["Our DFT code, r²SCAN+rVV10 single point with Bader charges (10 atoms, 100 k-points): 51 s on 4 vCPUs (Intel Xeon)."]}}